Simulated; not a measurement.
{"formula": "SnGe(PO4)2", "space_group": "C2/m", "property": "band gap under pressure", "method": {"name": "r²SCAN, from cells of slightly less and more volume with the shape and atoms relaxed, at 0 K", "program": "dft", "known_error": "In our tests of r²SCAN on nine mostly stiff crystals without moments, the gap's dE/d ln V was on average 1.0 eV from the measured one and its dE/dP 7 meV per GPa, though a soft crystal's error per GPa can be many times that."}, "notes": ["The slopes leave out spin–orbit coupling, which can change them.", "The remaining notes are on the crystal's structure and ground state.", "The gap in r²SCAN is typically 20 to 30% too narrow, by our tests."], "caution": "Some of these results are doubtful; see the notes after them.", "values": {"gap_slope_with_pressure_meV_per_GPa": null, "gap_slope_with_log_volume_eV": null, "least_direct_gap_slope_with_log_volume_eV": null, "hydrostatic_bulk_modulus_GPa": 73.6}, "structure": {"cell": {"a": 7.846, "b": 5.111, "c": 7.329, "beta": 93.12}, "sites": [["Sn", "2a", 0, 0, 0], ["Ge", "2c", 0, 0, 0.5], ["P", "4i", 0.3641, 0, 0.707], ["O", "4i", 0.231, 0, 0.5475], ["O", "4i", 0.301, 0, 0.8976], ["O", "8j", 0.0214, 0.2528, 0.3136]], "relaxed_in": "r²SCAN", "starting_structure": "a calculated one from the Open Quantum Materials Database"}, "ground_state": {"method": "r²SCAN", "program": "dft", "energy_above_hull_meV_per_atom": 37, "band_gap_eV": 4.43, "band_gap_with_spin_orbit_eV": 4.38, "magnetic_order": "none"}, "notes_on_the_results": {"notes": ["With 2% less and more volume (steps of 0.02 in ln V), and the shape and atoms relaxed, the pressure changes by +1.54 and −1.41 GPa, which is a bulk modulus of 73.6 GPa. Each 1% of volume changes a by 0.45%, b by 0.08% and c by 0.44%, and the angles too.", "The r²SCAN gap changes by 0 meV when squeezed and by −14 meV when stretched. Those make no single slope. The squeezed side alone gives a dE/d ln V of −0.02 eV and the stretched side −0.70, and neither counts as a result.", "The least direct gap changes by +6 meV when squeezed and by −81 meV when stretched. Those make no single slope. The squeezed side alone gives a dE/d ln V of −0.28 eV and the stretched side −4.03, and neither counts as a result."]}, "run_times": {"this_property": ["r²SCAN relaxation in a fixed cell, 7 runs (12 atoms, 288 k-points): from 9 s (2 steps) to 24 s (6 steps) on 16 vCPUs (AMD EPYC), summing to 1.8 min.", "r²SCAN single point with band energies, 3 runs (12 atoms): from 12 s (64 k-points, bands at 45 k-points) to 14 s (64 k-points, bands at 44 k-points) on 4 vCPUs (AMD EPYC), summing to 39 s.", "Together these used 31 vCPU-minutes."]}}